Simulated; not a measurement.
{"formula": "MgAl2B28", "space_group": "Cm", "property": "electric field gradients and quadrupole couplings", "method": {"name": "r²SCAN", "program": "dft", "known_error": "In our tests on 74 crystals, 83 quadrupole couplings of various elements lay typically 10% from the measured ones, and within 25% four times in five, though small ones can be far off."}, "notes": ["The gradients are for atoms at rest. Vzz is the tensor's principal value of largest size. A coupling is the size of eQVzz/h, for the isotope's tabulated quadrupole moment Q (Stone, IAEA, INDC(NDS)-0833, 2021). A site's number counts its element's sites in the structure's order."], "caution": "Some of these results are doubtful; see the notes after them.", "values": {"sites": {"Mg": {"Vzz_1e21_V_per_m2": 2.01, "asymmetry": 0.48, "isotope": "25Mg", "quadrupole_coupling_size_MHz": 9.66, "highest_NQR_line_MHz": 2.78}, "Al1": {"Vzz_1e21_V_per_m2": 4.08, "asymmetry": 0.26, "Vzz_axis": "at 81° to its shortest bond (to B)", "isotope": "27Al", "quadrupole_coupling_size_MHz": 14.5, "highest_NQR_line_MHz": 4.28}, "Al2": {"Vzz_1e21_V_per_m2": -5.27, "asymmetry": 0.98, "isotope": "27Al", "quadrupole_coupling_size_MHz": 18.7, "highest_NQR_line_MHz": 4.96}, "B1": {"Vzz_1e21_V_per_m2": -0.49, "asymmetry": 0.83, "isotope": "11B", "quadrupole_coupling_size_MHz": 0.483, "highest_NQR_line_MHz": 0.268}, "B2": {"Vzz_1e21_V_per_m2": -0.93, "asymmetry": 0.47, "isotope": "11B", "quadrupole_coupling_size_MHz": 0.912, "highest_NQR_line_MHz": 0.473}, "B3": {"Vzz_1e21_V_per_m2": -0.98, "asymmetry": 0.45, "isotope": "11B", "quadrupole_coupling_size_MHz": 0.966, "highest_NQR_line_MHz": 0.499}, "B4": {"Vzz_1e21_V_per_m2": -0.72, "asymmetry": 0.66, "isotope": "11B", "quadrupole_coupling_size_MHz": 0.706, "highest_NQR_line_MHz": 0.378}, "B5": {"Vzz_1e21_V_per_m2": -0.86, "asymmetry": 0.32, "isotope": "11B", "quadrupole_coupling_size_MHz": 0.846, "highest_NQR_line_MHz": 0.43}, "B6": {"Vzz_1e21_V_per_m2": -0.47, "asymmetry": 0.35, "isotope": "11B", "quadrupole_coupling_size_MHz": 0.463, "highest_NQR_line_MHz": 0.236}, "B7": {"Vzz_1e21_V_per_m2": 0.69, "asymmetry": 0.75, "isotope": "11B", "quadrupole_coupling_size_MHz": 0.676, "highest_NQR_line_MHz": 0.368}, "B8": {"Vzz_1e21_V_per_m2": -1.21, "asymmetry": 0.51, "isotope": "11B", "quadrupole_coupling_size_MHz": 1.18, "highest_NQR_line_MHz": 0.617}, "B9": {"Vzz_1e21_V_per_m2": -1.14, "asymmetry": 0.28, "isotope": "11B", "quadrupole_coupling_size_MHz": 1.12, "highest_NQR_line_MHz": 0.567}, "B10": {"Vzz_1e21_V_per_m2": -0.96, "asymmetry": 0.36, "isotope": "11B", "quadrupole_coupling_size_MHz": 0.946, "highest_NQR_line_MHz": 0.483}, "B11": {"Vzz_1e21_V_per_m2": -1.39, "asymmetry": 0.15, "isotope": "11B", "quadrupole_coupling_size_MHz": 1.37, "highest_NQR_line_MHz": 0.687}, "B12": {"Vzz_1e21_V_per_m2": -1.18, "asymmetry": 0.51, "isotope": "11B", "quadrupole_coupling_size_MHz": 1.15, "highest_NQR_line_MHz": 0.601}, "B13": {"Vzz_1e21_V_per_m2": -0.72, "asymmetry": 0.94, "isotope": "11B", "quadrupole_coupling_size_MHz": 0.704, "highest_NQR_line_MHz": 0.401}, "B14": {"Vzz_1e21_V_per_m2": 0.86, "asymmetry": 0.53, "isotope": "11B", "quadrupole_coupling_size_MHz": 0.849, "highest_NQR_line_MHz": 0.444}}}, "structure": {"cell": {"a": 9.918, "b": 10.233, "c": 5.872, "beta": 125.71}, "sites": [["Mg", "2a", -0.0014, 0, -0.0022], ["Al", "2a", 0.2778, 0, 0.8629], ["Al", "2a", 0.6148, 0, 0.7989], ["B", "4b", 0.0289, 0.1848, 0.6207], ["B", "4b", 0.0305, 0.1851, 0.3125], ["B", "4b", 0.0442, 0.3356, 0.4803], ["B", "4b", 0.1902, 0.3383, 0.1341], ["B", "4b", 0.2024, 0.1873, 0.298], ["B", "4b", 0.2031, 0.1881, 0.9866], ["B", "4b", 0.2441, 0.403, 0.6787], ["B", "4b", 0.3183, 0.3324, 0.5075], ["B", "4b", 0.3201, 0.3302, 0.0101], ["B", "4b", 0.3422, 0.0852, 0.2818], ["B", "4b", 0.3903, 0.417, 0.3297], ["B", "4b", 0.4104, 0.172, 0.5983], ["B", "4b", 0.4171, 0.1737, 0.1087], ["B", "4b", 0.4847, 0.0996, 0.9223]], "relaxed_in": "r²SCAN", "starting_structure": "a calculated one from the Alexandria database"}, "ground_state": {"method": "r²SCAN", "program": "dft", "energy_above_hull_meV_per_atom": 22, "magnetic_order": "none"}, "notes_on_the_results": {"notes": ["By Löwdin's projections, Al1's p orbital along the axis of Vzz holds 0.33 electrons, and the two across it 0.46 each on average; Al2's p orbital along the axis of Vzz holds 0.54 electrons, and the two across it 0.40 each on average. These counts move charge from anions to cations, so they compare only between sites with like neighbours, and to about 0.03 electron. In our tests an imbalance of under 0.2 electron followed the gradient poorly.", "Where the asymmetry is near 1, Vzz's sign and axis say little.", "The remaining notes are on the crystal's structure and ground state.", "The crystal lies 22 meV per atom above another structure of this formula, one from the Materials Project in space group P1.", "At its size, the gap in r²SCAN is typically 20 to 40% too narrow, by our tests, and can be under half the real one."]}, "run_times": {"this_property": ["r²SCAN single point with electric field gradients (31 atoms, 168 k-points): 8 s on 16 vCPUs (AMD EPYC).", "r²SCAN single point (31 atoms, 168 k-points): 12 s on 16 vCPUs (AMD EPYC).", "Together these used 5.3 vCPU-minutes."]}}